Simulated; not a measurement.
{"formula": "ZnS", "space_group": "P6_3mc", "property": "electronic permittivity and Born charges", "method": {"name": "HSE06 perturbation theory, with the ions held, on the structure from r²SCAN", "program": "dft", "known_error": "In our tests of HSE06 on 19 crystals without moments, the electronic permittivity was typically 2% from the measured one, and at worst 35% too low."}, "notes": ["Those differ slightly, which adds to the error of any difference between the runs, and can by itself fail a check.", "The indices and the reflectance, at normal incidence, hold well below the gap and above the vibrations, and the polarisability is by Clausius and Mossotti's relation. A single permittivity is a mean over directions, and the single index and the reflectance follow from the mean electronic permittivity. The principal indices are listed lowest first, and the birefringence is their spread.", "Tensors have x along a and y in the plane of a and b, and a Born tensor is that of the atom at its site's listed position, with a row for each direction of the field. An element's sites are numbered in the structure's order.", "The structure's stability wasn't tested in HSE06.", "The remaining notes are on the crystal's structure and ground state.", "The gap in r²SCAN is typically 20 to 30% too narrow, by our tests."], "caution": "Some of these results are doubtful; see the notes after them.", "values": {"electronic_permittivity": 5.14, "refractive_index": 2.27, "principal_refractive_indices": [2.265, 2.265, 2.268], "birefringence": 0.003, "reflectance_below_the_gap": 0.15, "electronic_polarisability_Å3_per_formula_unit": 5.42, "electronic_permittivity_tensor": [[5.13, 0, 0], [0, 5.13, 0], [0, 0, 5.14]], "born_charges_e": [{"site": "Zn1", "mean": 2.0}, {"site": "Zn2", "mean": 2.0}, {"site": "Zn3", "mean": 2.0}, {"site": "Zn4", "mean": 2.0, "tensor": [[2.0, 0, 0], [0, 2.0, 0], [0, 0, 2.01]]}, {"site": "Zn5", "mean": 1.99, "tensor": [[1.97, 0, 0], [0, 1.97, 0], [0, 0, 2.03]]}, {"site": "Zn6", "mean": 2.0}, {"site": "Zn7", "mean": 1.99, "tensor": [[1.99, 0, 0], [0, 1.99, 0], [0, 0, 2.0]]}, {"site": "S1", "mean": -2.0}, {"site": "S2", "mean": -2.0}, {"site": "S3", "mean": -2.0}, {"site": "S4", "mean": -2.0, "tensor": [[-1.98, 0, 0], [0, -1.98, 0], [0, 0, -2.02]]}, {"site": "S5", "mean": -2.0}, {"site": "S6", "mean": -2.0}, {"site": "S7", "mean": -2.0, "tensor": [[-1.98, 0, 0], [0, -1.98, 0], [0, 0, -2.02]]}]}, "measured": ["Measured on ZnS (phase not stated): electronic permittivity 5.2 (optical dielectric constant).", "Measured on ZnS (zincblende, F-43m): electronic permittivity 5.07.", "Measured on ZnS (zincblende, F-43m): electronic permittivity 5.", "Measured on ZnS (phase not stated): refractive index 2.35 (visible to near-IR).", "Measured on ZnS (zincblende, F-43m): refractive index 2.37 (average index).", "Measured on ZnS (cubic, F-43m): refractive index 2.35 (at 633 nm, bulk).", "Measured on ZnS (wurtzite, P63mc): size of the birefringence 0.004 (single crystal, at 1400 nm).", "Measured on ZnS (wurtzite, P63mc): size of the birefringence 0.02."], "structure": {"cell": {"a": 3.81, "c": 43.577}, "sites": [["Zn", "2a", 0, 0, 0], ["Zn", "2a", 0, 0, 0.2142], ["Zn", "2b", "1/3", "2/3", 0.0714], ["Zn", "2b", "1/3", "2/3", 0.2856], ["Zn", "2b", "1/3", "2/3", 0.4286], ["Zn", "2b", "1/3", "2/3", 0.6428], ["Zn", "2b", "1/3", "2/3", 0.8571], ["S", "2a", 0, 0, 0.0535], ["S", "2a", 0, 0, 0.2677], ["S", "2b", "1/3", "2/3", 0.1249], ["S", "2b", "1/3", "2/3", 0.3391], ["S", "2b", "1/3", "2/3", 0.4821], ["S", "2b", "1/3", "2/3", 0.6963], ["S", "2b", "1/3", "2/3", 0.9107]], "relaxed_in": "r²SCAN", "starting_structure": "a calculated one from the Materials Project"}, "ground_state": {"method": "r²SCAN", "program": "dft", "energy_above_hull_meV_per_atom": 0, "magnetic_order": "none"}, "notes_on_the_results": {"notes": ["The field's k-mesh was a little too coarse. So HSE06's response is corrected by two thirds of the change that r²SCAN shows from that mesh to a converged one, since HSE06's electronic permittivity changed by about that share in our tests. Uncorrected, the mean electronic permittivity is 5.08."]}, "run_times": {"this_property": ["HSE06 single point (28 atoms, 25 k-points): 49 s on 16 vCPUs (AMD EPYC).", "HSE06 DFPT permittivity and Born charges with their ground state (28 atoms, 25 k-points): 13 min on 32 vCPUs (AMD EPYC).", "r²SCAN DFPT permittivity and Born charges with their ground state (28 atoms, 25 k-points): 2.1 min on 16 vCPUs (AMD EPYC).", "r²SCAN DFPT permittivity and Born charges with their ground state (28 atoms, 49 k-points, further k-points of its own for the field's response): 1.8 min on 16 vCPUs (AMD EPYC).", "Together these used 8.1 vCPU-hours."]}}